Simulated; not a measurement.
{"formula": "Na2Ag2CaBr6", "space_group": "C2/m", "property": "refractive index and optical absorption", "method": {"name": "r²SCAN+rVV10 by independent particles, moved to HSE06's gap, without excitons, local fields, phonons or spin–orbit coupling", "program": "dft", "known_error": "In our tests on 54 crystals with direct gaps over 1.2 eV, it missed the refractive index measured below the gap by 3% on average, while Abbe numbers were about a quarter too high, and absorption near the edge was often only half the measured."}, "notes": ["The onsets share the error of HSE06's gap. In our tests on 80 compounds of Cu or Ag, HSE06 missed the measured gap by 0.35 eV on average, and was usually too narrow.", "The remaining notes are on the crystal's structure and ground state.", "r²SCAN+rVV10 puts Cu's and Ag's filled d levels too high, so such a compound's gap is typically 1 to 2 eV too narrow, and can close."], "caution": "The crystal's structure or ground state is in some doubt; see the notes after the results.", "structure": {"cell": {"a": 7.239, "b": 12.485, "c": 6.941, "beta": 109.95}, "sites": [["Na", "4g", 0, 0.3343, 0], ["Ag", "4h", 0, 0.1671, 0.5], ["Ca", "2a", 0, 0, 0], ["Br", "4i", 0.2441, 0, 0.7498], ["Br", "8j", 0.2433, 0.1668, 0.2535]], "relaxed_in": "r²SCAN+rVV10", "starting_structure": "a calculated one from the Alexandria database"}, "values": {"refractive_index_at_long_wavelengths": 1.87, "electronic_permittivity": 3.49, "refractive_index_at_589_nm": 1.91, "birefringence_at_long_wavelengths": 0.008, "birefringence_at_589_nm": 0.009, "abbe_number": 30, "onset_of_direct_absorption_at_1_per_μm_eV": 4.62, "onset_above_band_gap_eV": 0.64, "onset_of_direct_absorption_at_10_per_μm_eV": 5.4, "direct_absorption_at_589_nm_per_μm": 0, "efficiency_of_an_ideal_solar_cell_0.5_μm_thick_by_direct_absorption_percent": 0.0}, "ground_state": {"method": "r²SCAN+rVV10", "program": "dft", "energy_above_hull_meV_per_atom": 23, "magnetic_order": "none"}, "notes_on_the_results": {"notes": ["Every transition is moved up by 0.81 eV, which makes the least direct gap 4.17 eV, as in HSE06. The band gap in HSE06 is 3.98 eV, and without phonons nothing is absorbed between the two.", "The transition across r²SCAN+rVV10's least direct gap, at Γ, is forbidden or nearly so: its Kane energy 2|p|²/m is under 0.01 eV. The first transition at that point whose mean Kane energy is 1 eV or more lies 0.72 eV higher.", "Direct absorption that is under 1 per μm, but can still matter in a thick piece, begins at the least direct gap of 4.17 eV.", "Some polarisation reaches 1 per μm at 4.53 eV, and at 4.82 eV all of them do, a spread of 0.30 eV. The first polarisation lies nearly perpendicular to the ab plane and the last at 11° from a, 86° apart.", "Up to 11 eV, the mean ε₂, smoothed by 0.1 eV, has a peak of 6.2 at 7.5 eV.", "The remaining notes are on the crystal's structure and ground state.", "The crystal's relaxation moved far from the starting structure."]}, "run_times": {"this_property": ["HSE06 single point with band energies (11 atoms, 3×3×3 k-mesh, bands at 8 k-points): 21 s on 16 vCPUs (Intel Xeon).", "r²SCAN+rVV10 single point with independent-particle optics (11 atoms, 4×4×4 k-mesh, 113 bands, k·p interpolation between the k-points): 2.3 min on 4 vCPUs (Intel Xeon).", "r²SCAN+rVV10 single point with independent-particle optics (11 atoms, 4×4×4 k-mesh, 1 k-point for the optics, 29 empty bands): 62 s on 4 vCPUs (Intel Xeon).", "Together these used 19 vCPU-minutes."]}}